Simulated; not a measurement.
{"formula": "La3Ge5", "space_group": "P-62c", "property": "relaxed structure and formation energy", "method": {"name": "r²SCAN", "program": "dft", "known_error": "On alloys and other crystals with few anions or none in our tests, it missed measured formation enthalpies by 0.05 eV per atom and volumes by 1.5% on average. Its competing phases and elements may have used any of our builds. Put on one zero, their energies agreed within 0.13 meV per atom in nine of ten, but about one magnetic run in fifty ended in another state."}, "notes": ["A learned potential took the relaxation's first steps, and DFT finished it. No distortion of lower symmetry was looked for, except any that an order of spins or orbitals brings, so the crystal may be unstable against one.", "The hull is built from a list of measured and predicted phases of these elements, in the same method. Most of those were relaxed by a learned potential and then loosely by DFT, which in a few left the potential's cell as it was.", "The states at the Fermi level are averaged over about 0.1 eV.", "A label such as Ge1 counts that element's sites, in the structure's order.", "The formation energy is relative to double hcp La and diamond Ge."], "structure": {"cell": {"a": 7.203, "c": 8.855}, "sites": [["La", "6g", 0.3332, 0, 0], ["Ge", "2b", 0, 0, 0.25], ["Ge", "2c", "1/3", "2/3", 0.25], ["Ge", "6h", 0.3693, 0.3288, 0.25]], "relaxed_in": "r²SCAN", "before_relaxation": {"source": "a guess, made by putting other elements into another crystal's structure, and relaxing or resizing it with learned potentials", "space_group": "P-62c", "cell": {"a": 7.201, "c": 8.797}, "sites": [["La", "6g", 0.3292, 0, 0], ["Ge", "2b", 0, 0, 0.25], ["Ge", "2c", "1/3", "2/3", 0.25], ["Ge", "6h", 0.3711, 0.3327, 0.25]]}}, "values": {"formation_energy_eV_per_atom": -0.853, "energy_above_hull_meV_per_atom": 0, "cohesive_energy_eV_per_atom": 4.75, "band_gap_eV": 0.0, "states_at_fermi_level_per_eV_per_atom": 0.25, "unenhanced_sommerfeld_coefficient_mJ_per_K2_per_mol_of_atoms": 0.58, "density_g_per_cm3": 6.51, "volume_Å3_per_atom": 24.87, "magnetic_order": "none", "dimensions_of_bonding": 3, "is_polar": false, "nearest_neighbours_Å": {"Ge–Ge": 2.53, "La–Ge": 3.16}, "neighbours": {"La": "10 Ge at 3.16 to 3.47 Å", "Ge1": "3 Ge at 2.53 Å and 6 La at 3.27 Å", "Ge2": "3 Ge at 2.57 Å and 6 La at 3.27 Å", "Ge3": "2 Ge at 2.53 and 2.57 Å (109° apart) and 6 La (2 at 3.16, 2 at 3.19 and 2 at 3.47 Å)"}, "lowest_mixture_of_other_formulas": [{"formula": "La4Ge7", "space_group": "C222_1", "share_of_atoms": 0.917, "formation_energy_eV_per_atom": -0.828, "structure_is_from": "the Materials Project"}, {"formula": "LaGe", "space_group": "Cmcm", "share_of_atoms": 0.083, "formation_energy_eV_per_atom": -0.942, "structure_is_from": "the Materials Project"}], "energy_above_that_mixture_meV_per_atom": -16}, "notes_on_the_results": {"notes": ["Another structure of this formula, one from the Materials Project in space group Fdd2, lies 2 meV per atom below the crystal, which counts as a tie, and has nearly the same volume.", "The relaxed crystal is itself among the listed phases, one built by analogy with a form of Sm₃Ge₅.", "No lower state came from starting with parallel spins.", "Its electrons could fill whole bands, but these overlap the next by at least 1.15 eV."]}, "run_times": {"relaxation_and_ground_state": ["The learned potential PET-MAD, first guess at the structure, which DFT may not use (16 atoms): 12 s on 4 vCPUs (AMD EPYC).", "r²SCAN single point, 5 runs (16 atoms): from 19 s (100 k-points, light settings) to 64 s (294 k-points) on 4 vCPUs (Intel Xeon), summing to 3.9 min.", "r²SCAN relaxation (16 atoms, 5×5×5 k-mesh, 5 steps): 17 s on 16 vCPUs (Intel Xeon).", "r²SCAN single point with band energies (16 atoms, 180 k-points, bands at 72 k-points): 49 s on 16 vCPUs (Intel Xeon).", "Together these used 34 vCPU-minutes."]}}